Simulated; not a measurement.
{"formula": "Rb2Pb2AsP", "space_group": "P3m1", "property": "effective masses", "method": {"name": "r²SCAN+rVV10 without spin–orbit coupling or phonons, as the bare bands' conductivity masses, averaged over each edge's carriers at 300 K", "program": "The DFT code and BoltzTraP2 26.3.1", "known_error": "Without spin–orbit coupling, masses in compounds of Tl, Pb, Bi, Po or At can be far off, and in our tests on two lead chalcogenides were about four times the measured ones or more."}, "notes": ["A carrier's mass is the harmonic mean over directions.", "The distance to the next band is the least at one k-point, among the states within 0.1 eV of the edge.", "Spin–orbit coupling on its heavy atoms can change the masses markedly.", "Coordinates of k are in the reciprocal axes of the conventional cell.", "The remaining notes are on the crystal's structure and ground state.", "Without spin–orbit coupling, the gap in r²SCAN+rVV10 of a compound of Pb, Bi or Po can be far wider than the real one, as it is in PbTe and Bi₂Te₃.", "With spin–orbit coupling a gap in r²SCAN+rVV10 is usually too narrow, so it needn't be nearer the real one than the gap without."], "structure": {"cell": {"a": 4.242, "c": 12.967}, "sites": [["Rb", "1a", 0, 0, 0], ["Rb", "1b", "1/3", "2/3", 0.4932], ["Pb", "1c", "2/3", "1/3", 0.269], ["Pb", "1c", "2/3", "1/3", 0.7743], ["As", "1a", 0, 0, 0.6688], ["P", "1b", "1/3", "2/3", 0.1707]], "relaxed_in": "r²SCAN+rVV10", "starting_structure": "a calculated one from the Open Quantum Materials Database"}, "values": {"electron_mass_mₑ": 0.25, "electron_masses_by_direction_mₑ": {"in the ab plane": 0.2, "along c": 0.49}, "electron_density_of_states_mass_mₑ": 0.26, "effective_density_of_conduction_states_at_300_K_per_cm3": 3.3e+18, "conduction_bottom_at": "Γ", "distance_to_the_next_conduction_band_eV": 0.35, "hole_mass_mₑ": 0.5, "hole_masses_by_direction_mₑ": {"in the ab plane": 0.77, "along c": 0.29}, "hole_density_of_states_mass_mₑ": 1.6, "effective_density_of_valence_states_at_300_K_per_cm3": 5e+19, "valence_top_at": "near k = (0.06, 0.04, 0)", "distance_to_the_next_valence_band_eV": 0.38}, "ground_state": {"method": "r²SCAN+rVV10", "program": "dft", "energy_above_hull_meV_per_atom": 15, "magnetic_order": "none"}, "run_times": {"this_property": ["r²SCAN+rVV10 single point with band energies, 3 runs (6 atoms, 144 k-points): from 10 s (bands at 9 k-points) to 23 s (bands at 50 k-points) on 4 vCPUs (Intel Xeon), summing to 44 s.", "r²SCAN+rVV10 single point with band energies, 4 runs (6 atoms, 144 k-points): from 12 s (bands at 139 k-points) to 16 s (bands at 320 k-points) on 16 vCPUs, summing to 59 s.", "BoltzTraP2, band interpolation and Boltzmann transport (6 atoms, 5 bands, 325 irreducible k-points): 42 s on 4 vCPUs (AMD EPYC).", "Together these used 21 vCPU-minutes."]}}